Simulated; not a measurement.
{"formula": "MgBeS2", "space_group": "P-4m2", "property": "band gap under pressure", "method": {"name": "r²SCAN, from cells of slightly less and more volume with the shape and atoms relaxed, at 0 K", "program": "dft", "known_error": "In our tests of r²SCAN on nine mostly stiff crystals without moments, the gap's dE/d ln V was on average 1.0 eV from the measured one and its dE/dP 7 meV per GPa, though a soft crystal's error per GPa can be many times that."}, "notes": ["The remaining notes are on the crystal's structure and ground state.", "The gap in r²SCAN is typically 20 to 30% too narrow, by our tests."], "values": {"gap_slope_with_pressure_meV_per_GPa": -17.5, "gap_slope_with_log_volume_eV": 1.32, "least_direct_gap_slope_with_log_volume_eV": 1.32, "hydrostatic_bulk_modulus_GPa": 75.2}, "structure": {"cell": {"a": 3.669, "c": 5.435}, "sites": [["Mg", "1a", 0, 0, 0], ["Be", "1c", 0.5, 0.5, 0.5], ["S", "2g", 0, 0.5, 0.2881]], "relaxed_in": "r²SCAN", "starting_structure": "a calculated one from the Alexandria database"}, "ground_state": {"method": "r²SCAN", "program": "dft", "energy_above_hull_meV_per_atom": 104, "band_gap_eV": 3.73, "magnetic_order": "none"}, "notes_on_the_results": {"notes": ["With 2% less and more volume (steps of 0.02 in ln V), and the shape and atoms relaxed, the pressure changes by +1.56 and −1.45 GPa, which is a bulk modulus of 75.2 GPa. Each 1% of volume changes a by 0.38% and c by 0.24%.", "The r²SCAN gap changes by −27 meV when squeezed and by +26 meV when stretched, so dE/d ln V is 1.32 eV and dE/dP is −17.5 meV per GPa.", "The gap stays direct, so the least direct gap has nearly the same slope."]}, "run_times": {"this_property": ["r²SCAN relaxation in a fixed cell, 5 runs (4 atoms, 490 k-points): from 8 s (1 step) to 12 s (2 steps) on 4 vCPUs (AMD EPYC), summing to 51 s.", "r²SCAN single point with band energies, 3 runs (4 atoms, bands at 39 k-points): from 5 s (150 k-points) to 6 s (108 k-points) on 4 vCPUs (AMD EPYC), summing to 16 s.", "Together these used 4.5 vCPU-minutes."]}}